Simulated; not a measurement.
{"case": "Pb in place of Ge or Si at the interface of Ge on Si(111)", "method": "The results below are calculated by density functional theory, and not measured. Each follows the name of its functional. The learned potential PET-MAD relaxed 136 starting structures. From its lowest and displacements of the best, r²SCAN in our DFT code (PAW, 500 eV, Gaussian smearing of 0.1 eV) relaxed 20 to 0.02 eV/Å on a shifted 3×3 k-mesh, and gave the listed sites' values on 9×9. The cell keeps the clean superlattice's size. HSE06, also in our DFT code, ran on the whole cell at r²SCAN's structures. Its value is its difference from r²SCAN on 3×3, added to r²SCAN's. Taking that on 2×2 instead moves the energies and shifts that are given by up to 0.01 eV. Band edges are the bulk crystal's in the same functional, placed in the cell by the potential at its atoms. A site has spin only where a moment is given. Nothing has spin–orbit coupling.", "check_against_measurements": "Eight partition energies, of B, P and As between Si or Ge and SiGe and of Be and Zn at junctions on GaAs and InP, were compared with values worked out from measured concentrations, after scaling to the measured alloy where that differed. r²SCAN had the preferred side right in all eight and missed them by 0.05 eV (root mean square), and HSE06 by 0.07 eV, against 0.12 eV for guessing no preference. Arsenic was tested only against Ge, and the values on Si are means over two ordered alloys, of which that with 25% Ge gave P no preference. No measurement tested the segregation energies to the interface itself, the shifts, the offsets, any interstitial, any other dopant or host, or any other sort of junction.", "numerical_checks": "In 13 cases at such junctions, r²SCAN single points in VASP came within 0.02 eV of our DFT code's for one segregation energy each and any shift, and a finer k-mesh moved those by up to 0.02 eV. A longer search found no lower site for that energy. In eight more, with Li, Na, Cu, Br, Tl, Pb, Sc and Cd, r²SCAN in VASP came within 0.03 eV.", "limits": "This is one ordered interface at 0 K, with one dopant atom in each cell. It has no steps, dislocations, vacancies, clusters or second phases, which can dominate a real sample, and nothing tests whether so much of the dopant would dissolve.", "interface": "Calculated figures here are r²SCAN's, unless another method is named. The cell is a coherent (111) superlattice of 28 Å of Si and 30 Å of Ge, in the diamond structure, at r²SCAN's lattice constant of Si (a = 5.444 Å). The Ge is compressed by 4.1% in the plane. The interfaces lie between bilayers. In r²SCAN the clean cell has a gap of only 0.11 eV on a k-mesh through Γ, so a small shift of the bands can move charge between the layers. The atoms and the period were relaxed in r²SCAN from the ideal lattice's sites. No intermixed or stepped interface was tried, and there are no dislocations.", "definitions": "The segregation energy is that of the cell with Pb on the lowest site found at the interface, less that with it on the lowest found in one side's interior, both in place of Ge or Si. It is negative where the dopant prefers the interface, which reaches from about 4.5 Å under the boundary to 3.3 Å over it. The boundary is the height at which Si, below, meets Ge. The energies in sites count from that lowest site at the interface. Every cell is neutral and has one dopant, so in an interior too the dopants form a sheet. Its carriers can pass to the other side, 1 to 2 nm away, so that reference isn't a bulk crystal's at a set Fermi level. The shift is the rise that the dopant gives to the bands of Ge against those of Si, from the electrostatic potential at each side's deep atoms, followed along its slope to the boundary. Only one of the cell's two interfaces is doped. An offset is the edge of Ge less that of Si. Pb was also tried as an interstitial, with DFT only where the potential put that near the lowest. Sites that replace different atoms are compared at the chemical potentials that the crystals Si and Ge set.", "warnings": ["There is no value at a lower density, so how far the results are from a lone dopant's is untested."], "dopant_density_in_1e14_per_cm2": 1.95, "segregation_energy_eV": {"from the interior of Si": {"r2SCAN": -0.08, "HSE06": -0.09}, "from the interior of Ge": {"r2SCAN": -0.1, "HSE06": -0.12}}, "band_offset_shift_eV": {"r2SCAN": -0.02, "HSE06": -0.03}, "lowest_site_at_the_interface": {"relaxed_in": "r2SCAN", "place": "the first atomic layer of Si", "sort": "in place of Si", "height_over_the_boundary_A": -1.1, "neighbours": "3 Si at 2.54 Å and 1 Ge at 2.62 Å", "replaces_atom": 69}, "partition_energy_eV": {"inside Ge less inside Si": {"r2SCAN": 0.02, "HSE06": 0.04}}, "band_offsets_eV": {"r2SCAN": {"clean": {"valence": 0.84, "conduction": 0.27}, "doped": {"valence": 0.82, "conduction": 0.25}}, "HSE06": {"clean": {"valence": 0.95, "conduction": 0.35}, "doped": {"valence": 0.92, "conduction": 0.32}}}, "sites": [{"relaxed_in": "r2SCAN", "place": "the interior of Si", "sort": "in place of Si", "height_over_the_boundary_A": -14.6, "neighbours": "4 Si at 2.54 to 2.58 Å", "replaces_atom": 33, "counts_as_the_interface": false, "energy_eV": {"r2SCAN": 0.08, "HSE06": 0.09}}, {"relaxed_in": "r2SCAN", "place": "the sixth atomic layer of Si", "sort": "in place of Si", "height_over_the_boundary_A": -8.3, "neighbours": "4 Si at 2.54 to 2.58 Å", "replaces_atom": 49, "counts_as_the_interface": false, "energy_eV": {"r2SCAN": 0.08}}, {"relaxed_in": "r2SCAN", "place": "the third atomic layer of Si", "sort": "in place of Si", "height_over_the_boundary_A": -4.3, "neighbours": "4 Si at 2.54 to 2.58 Å", "replaces_atom": 61, "counts_as_the_interface": true, "energy_eV": {"r2SCAN": 0.07, "HSE06": 0.08}, "band_offset_shift_eV": {"r2SCAN": 0.0, "HSE06": -0.01}}, {"relaxed_in": "r2SCAN", "place": "the second atomic layer of Si", "sort": "in place of Si", "height_over_the_boundary_A": -2.0, "neighbours": "4 Si at 2.54 to 2.58 Å", "replaces_atom": 65, "counts_as_the_interface": true, "energy_eV": {"r2SCAN": 0.09}, "band_offset_shift_eV": {"r2SCAN": -0.02}}, {"relaxed_in": "r2SCAN", "place": "the first atomic layer of Si", "sort": "in place of Si", "height_over_the_boundary_A": -1.1, "neighbours": "3 Si at 2.54 Å and 1 Ge at 2.62 Å", "replaces_atom": 69, "counts_as_the_interface": true, "energy_eV": {"r2SCAN": 0.0, "HSE06": 0.0}, "band_offset_shift_eV": {"r2SCAN": -0.02, "HSE06": -0.03}}, {"relaxed_in": "r2SCAN", "place": "the second atomic layer of Ge", "sort": "in place of Ge", "height_over_the_boundary_A": 2.2, "neighbours": "4 Ge at 2.56 to 2.61 Å", "replaces_atom": 77, "counts_as_the_interface": true, "energy_eV": {"r2SCAN": 0.1}, "band_offset_shift_eV": {"r2SCAN": -0.07}}, {"relaxed_in": "r2SCAN", "place": "the interior of Ge", "sort": "in place of Ge", "height_over_the_boundary_A": 14.4, "neighbours": "4 Ge at 2.56 to 2.62 Å", "replaces_atom": 105, "counts_as_the_interface": false, "energy_eV": {"r2SCAN": 0.1, "HSE06": 0.12}}], "change_in_an_electrons_potential_energy": {"about": "In r²SCAN, with the dopant on that lowest site: the median over the other atoms in slices of 4 Å, against the deep atoms of Si.", "height_over_the_boundary_A": [-27, -22, -17, -14, -10, -6, -2, 2, 6, 10, 14, 18, 22, 26, 29], "eV": [0.0, 0.0, 0.0, 0.0, 0.0, -0.02, 0.05, -0.04, -0.02, -0.01, -0.01, -0.01, -0.01, -0.01, -0.01]}, "structures": {"about": "Cartesian positions in Å, both relaxed in r²SCAN. The doped one has the lowest site at the interface, and began from PET-MAD's relaxed structure. Atoms count from 1.", "cell": [[7.6995, 0.0, 0.0], [-3.8497, 6.668, 0.0], [0.0, 0.0, 58.1917]], "boundary_z": 27.82, "clean": ["Si 0.001 -0.001 0.702", "Si -1.924 3.333 0.703", "Si 3.851 0.000 0.702", "Si 1.926 3.333 0.702", "Si 0.001 2.222 1.483", "Si -1.924 5.556 1.483", "Si 3.851 2.222 1.483", "Si 1.926 5.556 1.483", "Si 0.001 2.222 3.841", "Si -1.924 5.556 3.841", "Si 3.850 2.222 3.841", "Si 1.925 5.556 3.841", "Si 1.926 1.111 4.627", "Si 0.001 4.445 4.627", "Si 5.775 1.111 4.627", "Si 3.850 4.445 4.627", "Si 1.925 1.111 6.984", "Si 0.000 4.445 6.984", "Si 5.774 1.111 6.983", "Si 3.850 4.445 6.983", "Si 0.000 0.000 7.769", "Si -1.925 3.334 7.769", "Si 3.850 0.000 7.769", "Si 1.925 3.334 7.769", "Si -0.001 0.000 10.125", "Si -1.926 3.334 10.125", "Si 3.849 0.000 10.125", "Si 1.924 3.334 10.125", "Si 0.000 2.223 10.910", "Si -1.925 5.557 10.911", "Si 3.849 2.223 10.911", "Si 1.924 5.557 10.911", "Si -0.001 2.223 13.267", "Si -1.926 5.557 13.267", "Si 3.848 2.223 13.267", "Si 1.924 5.557 13.267", "Si 1.924 1.112 14.052", "Si -0.001 4.446 14.052", "Si 5.774 1.112 14.052", "Si 3.849 4.446 14.052", "Si 1.923 1.112 16.409", "Si -0.002 4.446 16.409", "Si 5.773 1.112 16.409", "Si 3.848 4.446 16.409", "Si -0.001 0.001 17.194", "Si -1.926 3.335 17.194", "Si 3.848 0.001 17.194", "Si 1.923 3.335 17.194", "Si -0.002 0.001 19.551", "Si -1.927 3.335 19.551", "Si 3.848 0.001 19.551", "Si 1.923 3.335 19.551", "Si -0.002 2.224 20.336", "Si -1.927 5.558 20.336", "Si 3.848 2.224 20.336", "Si 1.923 5.558 20.336", "Si -0.003 2.224 22.693", "Si -1.928 5.558 22.693", "Si 3.847 2.224 22.693", "Si 1.922 5.558 22.693", "Si 1.922 1.113 23.478", "Si -0.002 4.447 23.478", "Si 5.772 1.113 23.478", "Si 3.847 4.447 23.478", "Si 1.922 1.113 25.837", "Si -0.003 4.447 25.837", "Si 5.772 1.113 25.837", "Si 3.847 4.447 25.837", "Si -0.003 0.001 26.617", "Si -1.927 3.335 26.617", "Si 3.847 0.002 26.617", "Si 1.922 3.335 26.617", "Ge -0.003 0.001 29.015", "Ge -1.927 3.336 29.015", "Ge 3.847 0.002 29.015", "Ge 1.922 3.335 29.015", "Ge -0.002 2.224 29.899", "Ge -1.927 5.558 29.899", "Ge 3.847 2.224 29.899", "Ge 1.922 5.558 29.899", "Ge -0.003 2.223 32.340", "Ge -1.928 5.557 32.340", "Ge 3.847 2.224 32.340", "Ge 1.922 5.558 32.340", "Ge 1.923 1.112 33.221", "Ge -0.002 4.446 33.221", "Ge 5.772 1.112 33.221", "Ge 3.847 4.446 33.221", "Ge 1.923 1.112 35.664", "Ge -0.002 4.446 35.665", "Ge 5.772 1.112 35.664", "Ge 3.847 4.446 35.664", "Ge -0.002 0.001 36.546", "Ge -1.927 3.335 36.546", "Ge 3.848 0.001 36.546", "Ge 1.923 3.334 36.546", "Ge -0.002 0.001 38.989", "Ge -1.926 3.334 38.990", "Ge 3.848 0.000 38.990", "Ge 1.924 3.334 38.990", "Ge -0.001 2.223 39.871", "Ge -1.926 5.557 39.871", "Ge 3.849 2.223 39.871", "Ge 1.924 5.557 39.871", "Ge -0.001 2.222 42.315", "Ge -1.926 5.557 42.315", "Ge 3.849 2.223 42.315", "Ge 1.924 5.556 42.315", "Ge 1.925 1.111 43.196", "Ge -0.001 4.445 43.196", "Ge 5.774 1.111 43.196", "Ge 3.849 4.445 43.196", "Ge 1.925 1.111 45.640", "Ge 0.000 4.445 45.640", "Ge 5.775 1.111 45.640", "Ge 3.850 4.445 45.640", "Ge 0.000 -0.001 46.521", "Ge -1.925 3.333 46.522", "Ge 3.850 -0.001 46.521", "Ge 1.925 3.334 46.522", "Ge 0.001 -0.001 48.965", "Ge -1.924 3.333 48.965", "Ge 3.850 -0.001 48.965", "Ge 1.925 3.333 48.965", "Ge 0.001 2.222 49.847", "Ge -1.924 5.556 49.847", "Ge 3.851 2.221 49.847", "Ge 1.926 5.556 49.847", "Ge 0.001 2.222 52.290", "Ge -1.924 5.556 52.290", "Ge 3.850 2.222 52.290", "Ge 1.926 5.556 52.290", "Ge 1.926 1.110 53.171", "Ge 0.001 4.444 53.171", "Ge 5.776 1.111 53.171", "Ge 3.851 4.444 53.171", "Ge 1.926 1.111 55.612", "Ge 0.001 4.445 55.612", "Ge 5.775 1.111 55.612", "Ge 3.851 4.445 55.612", "Ge 0.001 -0.001 56.497", "Ge -1.924 3.333 56.497", "Ge 3.851 -0.001 56.497", "Ge 1.926 3.333 56.497"], "doped": ["Si 0.016 -0.015 0.639", "Si -1.909 3.319 0.639", "Si 3.866 -0.015 0.639", "Si 1.941 3.319 0.639", "Si 0.017 2.207 1.415", "Si -1.908 5.541 1.415", "Si 3.866 2.207 1.415", "Si 1.941 5.541 1.415", "Si 0.016 2.208 3.770", "Si -1.909 5.542 3.770", "Si 3.866 2.208 3.770", "Si 1.941 5.542 3.770", "Si 1.941 1.096 4.551", "Si 0.016 4.430 4.552", "Si 5.791 1.096 4.551", "Si 3.866 4.430 4.551", "Si 1.941 1.097 6.905", "Si 0.015 4.431 6.906", "Si 5.790 1.097 6.905", "Si 3.865 4.430 6.905", "Si 0.016 -0.015 7.684", "Si -1.910 3.319 7.687", "Si 3.865 -0.014 7.687", "Si 1.941 3.319 7.687", "Si 0.015 -0.014 10.036", "Si -1.911 3.320 10.041", "Si 3.864 -0.014 10.041", "Si 1.940 3.320 10.041", "Si 0.015 2.207 10.820", "Si -1.911 5.543 10.820", "Si 3.865 2.208 10.824", "Si 1.941 5.543 10.820", "Si 0.014 2.207 13.173", "Si -1.913 5.544 13.173", "Si 3.864 2.209 13.179", "Si 1.941 5.544 13.173", "Si 1.938 1.097 13.959", "Si 0.014 4.432 13.945", "Si 5.790 1.097 13.959", "Si 3.864 4.432 13.959", "Si 1.937 1.098 16.314", "Si 0.013 4.432 16.293", "Si 5.789 1.097 16.314", "Si 3.863 4.433 16.314", "Si 0.014 -0.014 17.101", "Si -1.905 3.324 17.086", "Si 3.863 -0.020 17.086", "Si 1.932 3.324 17.086", "Si 0.013 -0.013 19.459", "Si -1.904 3.325 19.438", "Si 3.862 -0.023 19.438", "Si 1.929 3.326 19.438", "Si 0.013 2.211 20.241", "Si -1.911 5.542 20.241", "Si 3.862 2.209 20.175", "Si 1.937 5.543 20.241", "Si 0.012 2.211 22.602", "Si -1.910 5.542 22.601", "Si 3.861 2.210 22.508", "Si 1.936 5.543 22.602", "Si 1.961 1.111 23.348", "Si 0.013 4.432 23.391", "Si 5.761 1.113 23.348", "Si 3.863 4.405 23.348", "Si 2.062 1.169 25.689", "Si 0.014 4.432 25.753", "Si 5.654 1.176 25.688", "Si 3.864 4.287 25.689", "Pb 0.006 -0.011 26.609", "Si -1.912 3.322 26.548", "Si 3.861 -0.012 26.547", "Si 1.941 3.318 26.544", "Ge 0.014 -0.014 29.229", "Ge -1.918 3.317 28.960", "Ge 3.862 -0.005 28.960", "Ge 1.942 3.319 28.957", "Ge 0.013 2.257 29.917", "Ge -1.868 5.518 29.916", "Ge 3.861 2.211 29.863", "Ge 1.896 5.520 29.916", "Ge 0.012 2.242 32.354", "Ge -1.883 5.527 32.354", "Ge 3.860 2.211 32.310", "Ge 1.909 5.529 32.353", "Ge 1.938 1.098 33.195", "Ge 0.014 4.432 33.293", "Ge 5.785 1.100 33.194", "Ge 3.862 4.433 33.195", "Ge 1.939 1.099 35.641", "Ge 0.013 4.432 35.713", "Ge 5.785 1.100 35.641", "Ge 3.862 4.431 35.641", "Ge 0.012 -0.013 36.519", "Ge -1.923 3.315 36.542", "Ge 3.863 0.000 36.542", "Ge 1.950 3.314 36.542", "Ge 0.013 -0.013 38.962", "Ge -1.918 3.317 38.980", "Ge 3.863 -0.006 38.980", "Ge 1.945 3.316 38.980", "Ge 0.013 2.208 39.847", "Ge -1.913 5.544 39.847", "Ge 3.864 2.209 39.872", "Ge 1.940 5.543 39.847", "Ge 0.014 2.208 42.288", "Ge -1.912 5.543 42.288", "Ge 3.864 2.209 42.306", "Ge 1.940 5.543 42.288", "Ge 1.937 1.096 43.172", "Ge 0.014 4.431 43.164", "Ge 5.792 1.095 43.172", "Ge 3.864 4.434 43.172", "Ge 1.938 1.096 45.611", "Ge 0.015 4.431 45.605", "Ge 5.791 1.096 45.611", "Ge 3.864 4.433 45.611", "Ge 0.015 -0.015 46.492", "Ge -1.909 3.320 46.485", "Ge 3.865 -0.015 46.485", "Ge 1.939 3.320 46.485", "Ge 0.015 -0.015 48.929", "Ge -1.909 3.319 48.925", "Ge 3.865 -0.015 48.925", "Ge 1.940 3.319 48.925", "Ge 0.016 2.208 49.804", "Ge -1.908 5.541 49.804", "Ge 3.865 2.208 49.802", "Ge 1.940 5.541 49.804", "Ge 0.016 2.208 52.243", "Ge -1.909 5.541 52.243", "Ge 3.866 2.208 52.241", "Ge 1.940 5.541 52.243", "Ge 1.941 1.096 53.119", "Ge 0.016 4.430 53.120", "Ge 5.791 1.096 53.119", "Ge 3.866 4.430 53.119", "Ge 1.941 1.096 55.556", "Ge 0.016 4.430 55.557", "Ge 5.791 1.096 55.556", "Ge 3.866 4.430 55.556", "Ge 0.016 -0.015 56.437", "Ge -1.908 3.318 56.437", "Ge 3.866 -0.015 56.437", "Ge 1.941 3.319 56.437"]}, "run_times": ["r²SCAN relaxation in our DFT code, 21 runs (144 atoms): 101 to 501 s each on 16 vCPUs (AMD EPYC, Intel Xeon).", "search of the dopant's sites with the learned potential PET-MAD (144 atoms): 277 s on 16 vCPUs (Intel Xeon).", "r²SCAN single point in our DFT code, 19 runs (2 to 144 atoms): 4 to 230 s each on 16 vCPUs (AMD EPYC).", "r²SCAN single point in our DFT code, 8 runs (144 atoms): 250 to 464 s each on 32 vCPUs (AMD EPYC).", "HSE06 single point in our DFT code (144 atoms): 297 s on 60 vCPUs (Intel Xeon).", "HSE06 single point in our DFT code, 4 runs (144 atoms): 220 to 312 s each on 32 vCPUs (AMD EPYC).", "HSE06 single point in our DFT code, 7 runs (2 to 144 atoms): 5 to 193 s each on 16 vCPUs (AMD EPYC, Intel Xeon).", "r²SCAN band edges of a bulk crystal in our DFT code, 4 runs (2 atoms): 3 to 5 s each on 16 vCPUs (AMD EPYC).", "HSE06 band edges of a bulk crystal in our DFT code, 2 runs (2 atoms): 6 to 8 s each on 16 vCPUs (AMD EPYC)."]}